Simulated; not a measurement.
{"formula": "CuMg2GaS4", "space_group": "I-42m", "property": "point defect", "of": {"defect": "Cu vacancy"}, "method": {"name": "HSE06 supercell at one k-point, with the atoms held where r²SCAN left them after a search in PBEsol, and corrected for its size", "program": "VASP 6.6.1, with our DFT code for the band gap and the permittivities, and pydefect 0.10.1 for the correction", "known_error": "This sort of defect wasn't checked systematically, but donors' levels deeper than 0.1 eV were 0.3 eV from measured ones on average, and anion vacancies' 0.5 eV; it binds localised holes less deeply than our study in r²SCAN, by up to 2 eV in the widest gaps."}, "notes": ["Charges from +1 to −1 were calculated, in a supercell of 48 atoms whose images lie 10.3 Å apart. There, at one mean-value k-point, away from Γ, VASP relaxed seven defect structures with PBEsol, and then, with r²SCAN, the best at each charge that the defect held. A relaxation stops, often at its first step in the second functional, once it is predicted to gain under 4 meV more in the first or 8 meV in the second, and that gain is counted. One that runs out of steps may have up to 50 meV left. The size correction (after Kumagai and Oba) uses a static permittivity of 7.5 to 7.7 by axis.", "The remaining notes are on the crystal's structure and ground state.", "r²SCAN puts Cu's and Ag's filled d levels too high, so such a compound's gap is typically 0.6 to 1.1 eV too narrow, and can close."], "caution": "Some of these results are doubtful; see the notes after them.", "structure": {"cell": {"a": 5.494, "c": 10.919}, "sites": [["Cu", "2a", 0, 0, 0], ["Mg", "4d", 0, 0.5, 0.25], ["Ga", "2b", 0, 0, 0.5], ["S", "8i", 0.2464, 0.2464, 0.384]], "relaxed_in": "r²SCAN", "starting_structure": "a calculated one, made by putting other elements into a structure from the Materials Project or the Crystallography Open Database and relaxing it with the learned potential PET-OMat"}, "values": {"host_band_gap_eV": 2.96, "stable_charges": [0, -1], "further_charges_may_be_stable": true, "transition_levels": [{"charges": "0/-1", "above_valence_band_eV": null, "below_conduction_band_eV": null}]}, "ground_state": {"method": "r²SCAN", "program": "our DFT code", "energy_above_hull_meV_per_atom": 38, "magnetic_order": "none"}, "notes_on_the_results": {"notes": ["VASP then ran HSE06 on two of the defect's structures and on the perfect cell, with the atoms held. Those are the states that were stable in r²SCAN or might become so, and the hybrid hasn't tested any other charge. The valence-band top is the perfect cell's highest level, moved by r²SCAN's step from its k-point to the true top, and the gap of 3.0 eV is HSE06's by our DFT code.", "A carrier is widely spread in the hybrid. In so small a cell its exchange with itself and the size correction then make its level too deep, so that isn't settled. In our tests such acceptors came out 0.15 to 0.35 eV deeper than measured.", "As the Fermi level rises through the gap, the defect's charge goes from 0 to −1. (0/−1) isn't settled, and came out 0.34 eV above the valence-band top and 2.62 eV below the conduction-band bottom. No positive state was found to be stable in the gap (but no starting structure put a second hole into the first one's distortion).", "Counting from the valence-band top, the study from r²SCAN's energies, in the same gap, has (0/−1) at 0.55 eV. That study's energy at a charge of 0 isn't plain r²SCAN's, whose self-interaction tends to spread a carrier. The trapped hole's energy is taken from its orbital, as calculated in the same structure without that carrier.", "At a charge of −1, its 4 nearest S (at first 2.34 Å away) move about 0.05 Å outwards. At a charge of 0, with one unpaired electron and 62% of the atoms' spin on one Cu, its 4 nearest S (at first 2.34 Å away) move about 0.05 Å outwards.", "At a charge of 0 a carrier has a wide orbital, which in so small a cell gains up to 0.13 eV too much by exchange with itself, so it may be bound that much less. With self-interaction taken out, the study in r²SCAN traps a hole 0.55 eV from the valence-band top, at a charge of 0. Methods can differ by half an eV or more on such a carrier, even on one structure.", "HSE06 often makes so wide a gap too narrow, by a few tenths of an eV or, in the widest, by over 2 eV, so levels may lie further from one edge or both than is given, and one just inside the true gap may be missed."]}, "run_times": {"this_property": ["Our DFT code, r²SCAN single point (8 atoms, 75 k-points): 9 s on 4 vCPUs (Intel Xeon Platinum 8124M).", "Our DFT code, HSE06 single point with band energies (8 atoms, 75 k-points, bands at 2 k-points): 36 s on 16 vCPUs (AMD EPYC).", "Our DFT code, r²SCAN single point with band energies (8 atoms, 147 k-points, bands at 4 k-points): 6 s on 4 vCPUs (Intel Xeon 6975P-C).", "Our DFT code, r²SCAN DFPT Γ-point phonons, permittivity and Born charges with their ground state (8 atoms, 5×5×5 k-mesh, further k-points of its own for the field's response): 28 s on 16 vCPUs (AMD EPYC).", "pydefect, finite-size charge corrections, 10 runs: 2 to 3 s each on 4 vCPUs, summing to 26 s.", "Its runs, timed or not, include those on the perfect crystal, and the semilocal search for the defect's structures."]}}